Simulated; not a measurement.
{"formula": "W3MoSe6S2", "space_group": "P3m1", "property": "relaxed structure and formation energy", "method": {"name": "r²SCAN+rVV10", "program": "our DFT code", "known_error": "On layered crystals in our tests, it missed measured formation enthalpies by 0.08 eV per atom and volumes by 1.9% on average. Its competing phases and elements may have used one too. Put on one zero, their energies agreed within 0.13 meV per atom in nine of ten, but about one magnetic run in fifty ended in another state."}, "notes": ["A learned potential took the relaxation's first steps, and DFT finished it. No distortion of lower symmetry was looked for, except any that an order of spins or orbitals brings, so the crystal may be unstable against one.", "The values with spin–orbit coupling rest on a further run, with no atom moved. All the others leave it out. In our tests on six compounds, our DFT code and VASP differed by 0.01 eV per atom on average in the coupling's effect on the formation energy.", "The hull is built from a list of measured and predicted phases of these elements, in the same method. Most of those were relaxed by a learned potential and then loosely by DFT, which in a few left the potential's cell as it was.", "In our tests the cohesive energies of 22 transition metals missed by 0.4 eV per atom on average, and a compound carries its elements' errors in proportion.", "A label such as W1 counts that element's sites, in the structure's order.", "The formation energy is relative to bcc W, bcc Mo, trigonal Se and orthorhombic S₈."], "caution": "Some of these results are doubtful; see the notes after them.", "structure": {"cell": {"a": 3.266, "c": 25.963}, "sites": [["W", "1a", 0, 0, 0], ["W", "1a", 0, 0, 0.5003], ["W", "1b", "1/3", "2/3", 0.2459], ["Mo", "1b", "1/3", "2/3", 0.7543], ["Se", "1a", 0, 0, 0.1813], ["Se", "1a", 0, 0, 0.3105], ["Se", "1a", 0, 0, 0.69], ["Se", "1a", 0, 0, 0.8187], ["Se", "1b", "1/3", "2/3", 0.4357], ["Se", "1b", "1/3", "2/3", 0.565], ["S", "1b", "1/3", "2/3", 0.059], ["S", "1b", "1/3", "2/3", 0.941]], "relaxed_in": "r²SCAN+rVV10", "before_relaxation": {"source": "a calculated one from the Alexandria database", "space_group": "P3m1", "cell": {"a": 3.288, "c": 29.698}, "sites": [["W", "1a", 0, 0, 0], ["W", "1a", 0, 0, 0.4965], ["W", "1b", "1/3", "2/3", 0.2426], ["Mo", "1b", "1/3", "2/3", 0.7542], ["Se", "1a", 0, 0, 0.1855], ["Se", "1a", 0, 0, 0.2997], ["Se", "1a", 0, 0, 0.6974], ["Se", "1a", 0, 0, 0.811], ["Se", "1b", "1/3", "2/3", 0.4394], ["Se", "1b", "1/3", "2/3", 0.5536], ["S", "1b", "1/3", "2/3", 0.0518], ["S", "1b", "1/3", "2/3", 0.9482]]}}, "values": {"formation_energy_eV_per_atom": -0.715, "energy_above_hull_meV_per_atom": 12, "cohesive_energy_eV_per_atom": 5.18, "band_gap_eV": 0.64, "gap_is_direct": false, "least_direct_gap_eV": 0.8, "density_g_per_cm3": 8.21, "volume_Å3_per_atom": 19.99, "magnetic_order": "none", "formation_energy_with_spin_orbit_eV_per_atom": -0.696, "band_gap_with_spin_orbit_eV": 0.57, "least_direct_gap_with_spin_orbit_eV": 0.59, "dimensions_of_bonding": 2, "is_polar": true, "nearest_neighbours_Å": {"W–S": 2.43, "Mo–Se": 2.52, "W–Se": 2.52}, "neighbours": {"W1": "6 S at 2.43 Å and 6 W at 3.27 Å [WS₆ trigonal prism]", "W2 and W3": "6 Se at 2.52 Å and 6 W at 3.27 Å [WSe₆ trigonal prism]", "Mo": "6 Se at 2.52 Å and 6 Mo at 3.27 Å [MoSe₆ trigonal prism]", "Se1, Se2, Se5 and Se6": "3 W at 2.52 Å", "Se3 and Se4": "3 Mo at 2.52 Å", "S1 and S2": "3 W at 2.43 Å"}, "lowest_mixture_of_other_formulas": [{"formula": "W2MoSe6", "space_group": "Cmcm", "share_of_atoms": 0.75, "formation_energy_eV_per_atom": -0.663, "structure_is_from": "our own calculations"}, {"formula": "WS2", "space_group": "P6_3/mmc", "share_of_atoms": 0.25, "formation_energy_eV_per_atom": -0.916, "structure_is_from": "the Materials Project"}], "energy_above_that_mixture_meV_per_atom": 12}, "notes_on_the_results": {"notes": ["With a gap as narrow as this crystal's, r²SCAN+rVV10 can put the wrong valley lowest, as it does in Ge.", "Through its 6 S, W1 shares edges with 6 W. Through their 6 Se, W2 and W3 each share edges with 6 W. Through its 6 Se, Mo shares edges with 6 Mo.", "The strongest bonds, judged by their lengths, form layers, and the shortest contact between those is Se–S at 3.69 Å.", "No moments survive from a start with parallel spins.", "The band gap is indirect, from Γ to K. The least direct gap lies at K.", "At its size, the gap in r²SCAN+rVV10 is typically 20 to 40% too narrow, by our tests, and can be under half the real one."]}, "run_times": {"relaxation_and_ground_state": ["The learned potential PET-MAD, first guess at the structure, which DFT may not use (12 atoms): 13 s on 4 vCPUs (Intel Xeon).", "Our DFT code, r²SCAN+rVV10 single point, 2 runs (12 atoms): 13 s (64 k-points) and 23 s (49 k-points, spin-polarised) on 4 vCPUs (AMD EPYC).", "Our DFT code, r²SCAN+rVV10 relaxation, 2 runs (12 atoms, 49 k-points): 13 s (2 steps) and 34 s (7 steps) on 4 vCPUs (AMD EPYC).", "Our DFT code, r²SCAN+rVV10 relaxation (12 atoms, 225 k-points, 2 steps): 10 s on 16 vCPUs (AMD EPYC).", "Our DFT code, r²SCAN+rVV10 single point with band energies (12 atoms, 144 k-points, bands at 78 k-points): 17 s on 16 vCPUs (AMD EPYC).", "Our DFT code, r²SCAN+rVV10 single point with band energies, 2 runs (12 atoms, 144 k-points): 20 s (bands at 6 k-points) and 24 s (bands at 17 k-points) on 4 vCPUs (AMD EPYC).", "Our DFT code, r²SCAN+rVV10+SOC single point with band energies (12 atoms, 64 k-points, bands at 9 k-points): 20 s on 16 vCPUs (AMD EPYC).", "Together these used 22 vCPU-minutes."]}}